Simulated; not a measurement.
{"property": "adsorption energy beyond DFT", "adsorbate": "ZrCl4", "adsorbate_name": "zirconium tetrachloride", "adsorbate_formula": "Cl4Zr", "surface": "bare Cu(111)", "series": ["Adsorption of compounds of Zr on bare Cu(111), changing the ligands", "Adsorption of the compounds MCl4 on bare Cu(111), changing the central atom M", "Adsorption of ZrCl4 on the close-packed faces of bare metals, changing the metal", "Adsorption of ZrCl4 on bare Cu, changing the face", "Adsorption of ZrCl4 on the metals, nitrides and oxides that meet in selective deposition, changing the surface"], "definition": "The energy of the slab with one adsorbate, less those of the relaxed clean slab and the free adsorbate, so that a negative one means binding. It has no zero-point, thermal or spin–orbit term.", "slab": "The slab was cut from the bulk crystal, with 4 atomic layers. The lowest 2 are held at the bulk's places. Its cell has 64 Cu, and one adsorbate on one side, which is 1.14 per nm².", "structures": "A value beyond DFT is from single points on r²SCAN+rVV10's lattice and structures, and not at its own minimum. The structure with the adsorbate is the lowest found in which it stays whole, from poses that learned potentials proposed. Its Zr is bonded to 5 Cu of the surface; 4 of its Cl are each bonded to 1 Cu of the surface.", "methods": {"RPA": "Exact exchange and the RPA's correlation on PBEsol's orbitals, with PAW, cutoffs of 570 eV for the orbitals and 200 eV for the response, and the DFT code's own corrections for that cutoff and for the mesh. It takes the whole slab, without spin, in a cell 22 Å high, with a shifted 2×2 mesh, and the free adsorbate in a box. The slab has Fermi–Dirac smearing of 0.1 eV.", "the functionals": "Plane-wave PAW DFT, with a dipole correction and Gaussian smearing of 0.2 eV, extrapolated to none. r²SCAN+rVV10 relaxed the slabs at a cutoff of 570 eV with a shifted 2×2 mesh, and their energies are single points with a shifted 4×4 mesh. rev-vdW-DF2 and vdW-DF2 each relaxed the lowest structure and its references again, with no search of its own (so a looser form may be lower in it) and with the slab scaled to its own lattice, at 510 eV (570 for vdW-DF2). The free adsorbate is in a box, at Γ with 0.01 eV of smearing. The DFT code's cutoffs are the middle of a smooth edge, and its single points have its search for lower electronic states. The slab's runs have no spin."}, "known_errors": {"beyond DFT": "This sort of face and adsorbate is unchecked against measurements. Against 16 measured energies of NH₃ and small organic molecules on Cu, Ag, Au and Pt, RPA erred by 0.12 eV (18%) on average, and missed our marks for changes between like cases; r²SCAN+rVV10 erred by 0.22 eV (31%) in the same cases. In tests of convergence alone, a finer mesh or a higher response cutoff moved the RPA by 0.01 eV (1%) on average.", "the functionals": "Against 16 measured energies of NH₃ and small organic molecules on Cu, Ag, Au and Pt, r²SCAN+rVV10 failed our check. It missed them by 0.22 eV on average (31% of their mean), always binding too strongly, and changes between like cases by 0.22 eV (42%). The other methods' errors in the energies were 11% in rev-vdW-DF2, 34% in vdW-DF2 and 55% in RPBE (4 cases). None of those adsorbates had Cl or Zr. Against the RPA on its own structures, on Cu, Ru, Mo and TiN, r²SCAN+rVV10 bound molecules more strongly by 0.42 eV on average (44%, in 38 cases), and atoms and radicals by 0.45 eV (12%, in 17). rev-vdW-DF2 did so by 21% and 13%. In 70 random cases, two searches that were at least as thorough as this one differed by over 0.05 eV in five (by up to 1.2 eV, or about 50%), and in a sixth only one of them found a minimum with the molecule whole. So a lower structure is missed in a few per cent or more. In 25 cases, 1.3 to 2 times the area moved the energy by 0.02 eV on average (1%), and 0.19 at most. On ten metallic faces two more held layers moved CO's and O's energies by 0.06 eV on average (2%), and by 0.13 at most."}, "doubts": ["Some of these results are doubtful; see the notes after them."], "adsorption_energy_eV": {"RPA": -0.94, "r²SCAN+rVV10": -1.39, "rev-vdW-DF2": -0.91, "vdW-DF2": -0.25}, "agreement": "All the methods agree on the sign.", "structure": {"about": "In Å, from the slab's nearest atom, with z along the outward normal.", "cell_ang": [[10.07, 0.0, 0.0], [-5.035, 8.721, 0.0], [0.0, 0.0, 27.0]], "adsorbate": ["Zr 0.01 0.01 2.43", "Cl 1.68 1.80 2.82", "Cl -1.73 1.73 2.81", "Cl -1.67 -1.78 2.81", "Cl 1.75 -1.71 2.80"], "nearest_atoms_of_the_slab": ["Cu 0.00 0.00 0.00", "Cu 1.28 2.16 0.39", "Cu -1.28 -2.17 0.38", "Cu -1.29 2.16 0.38", "Cu 1.27 -2.18 0.37", "Cu 2.54 0.00 0.22", "Cu -2.54 0.00 0.22", "Cu 3.80 -2.20 0.24", "Cu -3.80 2.18 0.24", "Cu 3.79 2.18 0.24", "Cu -3.80 -2.20 0.24", "Cu 2.51 4.36 0.23", "Cu -2.51 4.36 0.24"]}, "notes_on_the_results": {"doubts": ["The RPA's value includes a correction of +0.21 eV for its mesh, which may be too coarse."]}, "run_times": ["the RPA on PBEsol's orbitals, in the DFT code, 2 runs (64 to 69 atoms): 107 to 123 s each on one H200.", "the RPA on PBEsol's orbitals, for the free adsorbate, in the DFT code (5 atoms): 24 s on one H200."]}